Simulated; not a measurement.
{"formula": "TiRuAl", "space_group": "Cmcm", "property": "Bader charges", "method": {"name": "r²SCAN, with Bader's analysis of the density", "program": "our DFT code", "known_error": "In our tests on over 100 crystals, our DFT code's and VASP's mean charges of an element differed by 0.01 e in the median, and by about 0.3 e at most, in perchlorates, where our DFT code's match a calculation with all the electrons."}, "notes": ["A Bader charge is not an oxidation state: in a salt it's usually smaller, and in an alloy it also counts how the atoms share the space.", "Our own script averages the atoms' charges, and gives any maximum of the density on a bond between two like atoms of a non-metal or metalloid to those atoms.", "Electrons between the atoms, as in an electride, count as an atom's unless the density has a maximum there."], "values": {"mean_charges_e": {"Ti": 1.17, "Ru": -2.05, "Al": 0.88}, "mean_basin_volumes_Å3": {"Ti": 10.6, "Ru": 22.5, "Al": 10.9}}, "structure": {"cell": {"a": 4.372, "b": 9.261, "c": 4.347}, "sites": [["Ti", "4c", 0, 0.1012, 0.25], ["Ru", "4c", 0, 0.7495, 0.25], ["Al", "4c", 0, 0.4107, 0.25]], "relaxed_in": "r²SCAN", "starting_structure": "a calculated one from the Alexandria database"}, "ground_state": {"method": "r²SCAN", "program": "our DFT code", "energy_above_hull_meV_per_atom": 76, "magnetic_order": "none"}, "run_times": {"this_property": ["Our DFT code, r²SCAN single point with Bader charges (6 atoms, 1,024 k-points): 30 s on 4 vCPUs (Intel Xeon)."]}}